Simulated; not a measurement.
{"what": "The passage of one He atom from the gas through monolayer h-BN with a 13-atom hole (the three rings about one B) whose 9 rim atoms each carry one H.", "series": ["Gases through monolayer h-BN with a 13-atom hole (the three rings about one B) whose 9 rim atoms each carry one H (the gas changes)", "He through openings in monolayer h-BN (the opening changes)"], "method": "Plane-wave PAW DFT in VASP 6.6.1, with Gaussian smearing of 0.01 eV, and a correction of the energy for the cell's dipole. Structures, and every value that names no other method, are from r²SCAN+rVV10 on Γ alone, at its own lattice constant. Structures, paths and vibrations are on quicker settings (450 eV, coarser grids and softer datasets), and the values under energies are single points at 500 eV. At each minimum and top the next lower total moment was tried too. So was the next higher, if the free guest and the empty sheet have that much, if moments were opposed, or if the gap for turning a spin was under 1.2 eV. Where a low-lying state had two or more unpaired electrons on separate atoms, one start with those opposed was tried as well. The values of HSE06+D3(BJ), rev-vdW-DF2, RPBE+D3(0) are single points at those structures, from r²SCAN+rVV10's lowest spin state and any of another total within 0.4 eV, and not their own minima or saddles. HSE06's coarse exchange grid moves a helium atom's energy with its place, so each of its values counts from the lone atom at that same place. D3 is added by the library dftd3, with no three-body term. The periodic cell is neutral, with one guest, and the sheet free-standing, with no substrate or field. Spin is collinear, with no spin–orbit coupling. Energies are static, with no zero-point or thermal terms, except where they say so.", "search": "The learned potential PET-MAD-S 1.6 proposed the structures. It relaxed the gas from 36 random places and turns within the sheet, each at a fixed height and within 4.0 Å of the defect's middle, and from ten above it. From 1 of the lowest of those in which the gas and the sheet stayed whole, it pulled the gas out to both sides, which gave 1 whole way through. r²SCAN+rVV10 followed the lowest from end to end, by our own optimiser: each image was relaxed across the path, with a spring to its proposed place, and the saddles of any highest humps were then converged with no spring. A saddle's order was tested only in the gas's own vibrations. Minima were relaxed in r²SCAN+rVV10 with every atom free and the cell fixed. No way was tried on which the gas comes out in pieces or changes atoms with the sheet, and reactions weren't searched for, so a lower route or minimum may exist.", "lab_check": "This kind missed four of its five marks against measurements, in r²SCAN+rVV10, one of them only for want of two rates. The barriers out of bilayer silica's cage for Ar, Kr and Xe are 1% under, 11% over and 22% over those that we infer from release temperatures on Ru (Zhong et al., Adv. Funct. Mater. 29, 1806583), so their rise from Ar to Xe is 57% too steep. Ten wells on graphene are 19% deeper in all than values scaled from graphite's, and neon's twice as deep. Three wells' heights are within 4%. Of twelve measured limits on rates through perfect sheets, ten are met, and for two we have no rate. We found no measured barrier for a known vacancy, boundary or hole, so those are unchecked.", "known_errors": "The search can miss a lower path or minimum. Eight random cases were searched again, harder and from another seed: seven gave the same within 2 meV, and one a top 16% higher. In cells 1.8 times as large, three cases on graphene and h-BN had tops and wells within 7%. The other functionals are at the main one's lattice constant, so part of their spread is strain. In graphene and h-BN, RPBE gains about 0.8 eV for each Å by which the sheet's bonds lengthen in all, which can be most of a low barrier, and rev-vdW-DF2 a third of that. On the chalcogenides that turns the relaxations' noise into up to 0.01 eV, or all of helium's well. ", "definitions": "Energies count from the free, relaxed gas and the empty sheet, unless they say otherwise. The path runs from above the sheet to below it. A height is that of the gas's centre of mass over the sheet's middle plane, as that lies about the opening. A well is a minimum in which the gas is whole, and none of its atoms lies within 1.2 times their covalent radii's sum of one of the sheet's. A minimum that fails that test counts as bonded, but for a noble gas's. The energy that is simply called the well's is that of the lowest before the path's first hump, or where the faces are alike, of any deeper one after its last, whose mirror image would come first. One within the opening is any between the first and last humps, and can lie outside the sheet. The contacts are the shortest, and the tightest for the atoms' covalent radii, and needn't be whole shells. An element's widening is the mean move, away from the gas and within the sheet's plane, of its atom that is nearest to the gas and any up to 0.3 Å further.", "empty_sheet": {"cell": "B41N42H9", "lattice_constant_A": 2.498, "faces_are_alike": true, "widest_straight_channel_radius_to_the_nuclei_A": 2.93, "buckling_A": 0.76, "cell_moment_muB": 0, "gap_between_the_cells_levels_at_Γ_eV": {"r²SCAN+rVV10": 5.05, "HSE06+D3(BJ)": 5.57}, "about": "This is the lowest form that was found from starts near the plain cut. One whose atoms have hopped to other sites could be lower.", "largest_move_as_the_opening_relaxed_A": 0.74}, "free_gas": {"moment_muB": 0}, "outcome": "In r²SCAN+rVV10 the path's images show no hump of over 0.02 eV, so no saddle was climbed.", "energies": {"well_over_the_free_gas_eV": {"r²SCAN+rVV10": -0.016, "HSE06+D3(BJ)": -0.025, "rev-vdW-DF2": -0.028, "RPBE+D3(0)": -0.048}}, "agreement": {"well_over_the_free_gas": "The 4 functionals span 0.032 eV (200% of r²SCAN+rVV10's value), and agree on the sign."}, "well": {"height_A": 0.25, "from_the_axis_A": 0.02, "closest_contacts_A": ["He to H 2.93", "He to H 2.93", "He to H 2.95", "He to H 2.96", "He to H 3.01", "He to H 3.02"], "bader_charge_e": 0.0, "largest_move_of_a_sheet_atom_A": 0.04, "cell_moment_muB": 0, "gap_between_the_cells_levels_at_Γ_eV": {"r²SCAN+rVV10": 5.06, "HSE06+D3(BJ)": 5.73}}, "path": {"about": "In r²SCAN+rVV10 on the quicker settings, with the smearing's entropy. Here energies count from the first image, in which the gas is already near the sheet, at about +0.00 eV from the free gas. The images include the saddles that were climbed. The others are only roughly relaxed, on springs, and can lie a few per cent over those. Of two humps that mirror each other only one was climbed.", "images_height_A": [3.44, 2.91, 2.38, 1.85, 1.33, 0.8, 0.27, -0.26, -0.79, -1.32, -1.85, -2.38, -2.91, -3.44], "images_eV": [0.0, 0.0, 0.0, -0.01, -0.01, -0.01, -0.01, -0.01, -0.01, -0.01, -0.01, -0.01, 0.0, 0.0]}, "structures": {"about": "Cartesian positions in Å, from r²SCAN+rVV10, of the guest and then of 30 of the sheet's atoms about its way.", "cell": [[14.99, 8.654, 0.0], [-14.99, 8.654, 0.0], [0.0, 0.0, 14.0]], "empty": ["B 3.76 -2.17 0.02", "N 3.79 -0.75 -0.03", "B 5.00 0.00 -0.08", "B -3.77 2.18 -0.01", "B -2.50 4.33 -0.18", "N -1.25 3.66 -0.31", "B 0.00 4.35 -0.30", "N 1.25 3.67 -0.37", "B 3.78 2.18 -0.23", "N 5.00 1.45 -0.14", "B 2.50 4.34 -0.27", "N 3.76 3.61 -0.23", "B -2.51 -4.33 0.29", "B 0.00 -4.37 0.26", "N 1.24 -5.05 0.17", "B 2.50 -4.33 0.11", "N 2.54 -2.91 0.09", "B -3.77 -2.17 0.31", "N -2.55 -2.91 0.39", "B -5.00 0.00 0.18", "N -3.80 -0.75 0.32", "H -1.68 -2.41 0.45", "H -2.93 -0.25 0.37", "H -2.74 1.58 -0.01", "H -1.25 2.66 -0.36", "H 1.25 2.66 -0.43", "H 2.75 1.58 -0.31", "H 2.92 -0.24 -0.04", "H 1.67 -2.40 0.10", "H 0.00 -3.17 0.36"], "well": ["He 0.01 0.00 0.25", "B 3.76 -2.17 0.02", "N 3.79 -0.75 -0.05", "B 5.00 0.00 -0.09", "B -3.77 2.18 0.00", "B -2.50 4.33 -0.18", "N -1.25 3.66 -0.33", "B 0.00 4.35 -0.32", "N 1.25 3.67 -0.40", "B 3.78 2.18 -0.25", "N 5.00 1.45 -0.15", "B 2.50 4.34 -0.29", "N 3.76 3.61 -0.25", "B -2.51 -4.33 0.28", "B 0.00 -4.37 0.26", "N 1.24 -5.05 0.16", "B 2.50 -4.33 0.11", "N 2.54 -2.91 0.08", "B -3.77 -2.17 0.31", "N -2.55 -2.91 0.38", "B -5.00 0.00 0.18", "N -3.80 -0.75 0.32", "H -1.68 -2.41 0.44", "H -2.93 -0.25 0.37", "H -2.74 1.58 0.00", "H -1.25 2.66 -0.38", "H 1.25 2.66 -0.46", "H 2.75 1.58 -0.35", "H 2.92 -0.24 -0.06", "H 1.67 -2.40 0.09", "H 0.00 -3.17 0.35"]}, "run_times": ["r²SCAN+rVV10 relaxations of the perfect sheet's unit in VASP, at eight lattice constants (2 atoms): 412 s on 8 vCPUs (AMD EPYC).", "starting structures, relaxed by the learned potential PET-MAD-S 1.6, 2 runs (92 atoms): 110 to 411 s each on 4 vCPUs (AMD EPYC).", "r²SCAN+rVV10 relaxation in VASP, with any trials of other spin states, 6 runs (92 to 93 atoms): 585 to 10,265 s each on 16 vCPUs (AMD EPYC, Intel Xeon).", "a search for resting places and paths, by the learned potential PET-MAD-S 1.6 (93 atoms): 312 s on 8 vCPUs (AMD EPYC).", "r²SCAN+rVV10 relaxation of one image across its path, in VASP, 14 runs (93 atoms): 182 to 700 s each on 16 vCPUs (AMD EPYC, Intel Xeon).", "single points in VASP, with any trials of other spin states, by r²SCAN+rVV10, rev-vdW-DF2, RPBE+D3(0), 2 runs (92 to 93 atoms): 786 to 850 s each on 16 vCPUs (AMD EPYC, Intel Xeon).", "single points in VASP, with any trials of other spin states, by r²SCAN+rVV10, HSE06+D3(BJ), 2 runs (92 to 93 atoms): 512 to 539 s each on 32 vCPUs (AMD EPYC).", "single points in VASP, with any trials of other spin states, by r²SCAN+rVV10, HSE06+D3(BJ), 2 runs (1 atoms): 90 to 110 s each on 8 vCPUs (AMD EPYC, Intel Xeon).", "single points in VASP, with any trials of other spin states, by r²SCAN+rVV10, rev-vdW-DF2, RPBE+D3(0) (1 atoms): 196 s on 8 vCPUs (AMD EPYC).", "single points in VASP, with any trials of other spin states, by r²SCAN+rVV10 (1 atoms): 49 s on 8 vCPUs (AMD EPYC)."]}